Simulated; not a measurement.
{"material": "amorphous SiO₂/largely crystalline HfO₂ with an oxide layer of 75% Lu and 25% Be", "family": "dipole layers between amorphous silica and largely crystalline hafnia", "design": {"dopant": "Lu", "codopant": "Be", "share": 25}, "added_cations_1e14_per_cm2": {"Be": 1.81, "Lu": 5.44}, "method": "Learned potentials made this structure. NEP89 quenched the two films, and PET-MAD relaxed them, and then, with every mass set to 25 u, melted the middle of the stack at 5000 K, held it at 3200 K for 4.5 ps, cooled it to 1400 K in 9 ps and then to 100 K, and relaxed it. r²SCAN at 500 eV (PAW, Γ point, dipole correction) then relaxed it for up to 12 steps, towards 0.12 eV/Å. Atoms tagged 0 stayed where the potentials put them, and those tagged 2 moved as one body. The undoped stacks' and crystalline oxides' values were calculated beforehand in the DFT code, with the same PAW files. A threshold shift is the vacuum step of a blank, which is the same stack with a layer of HfO₂, less this stack's.", "check_against_measurements": "This method missed its check: for six elements, differences between mean shifts were 0.32 V off, where 0.25 was allowed and predicting no change gives 0.44. That supports a large change's direction, and not its size. The other quantities are unchecked. No measured shift was compared for Be. No measured shift was compared for Lu.", "limits": "There is no silicon channel, gate metal or fixed charge, and the layer was put at the interface by hand. The potentials have no explicit long-range electrostatics. PET-MAD's energies favour large dipoles more than r²SCAN's do, so it probably exaggerates differences between layers. The slab's free faces can set its gap. The melt's height is fixed by an assumed volume for each oxide, which the added thickness mostly repeats.", "note": "This is one small glass. Its step scatters from glass to glass by 0.6 to 1.2 V, depending on the layer, so only the mean of many is a prediction. A state's shares are as the DFT code divides it among the atoms, and another division would give other shares.", "zero_of_the_shifts": "The blank only adds HfO₂ to HfO₂, which should shift nothing, yet its vacuum step lies 0.26 ± 0.05 V from that of the stack with no layer, for an unknown cause. So the zero of these shifts is unsure by about that much, and those from the blank were mostly more negative than the measured ones. This layer's mean shift is negative from the blank and positive from the stack with no layer, so the calculation doesn't show which way it moves a threshold.", "threshold_shift_of_all_cells_V": {"mean": -0.246, "standard_error": 0.077, "cells": 128, "mean_from_the_stack_with_no_layer": 0.019}, "r2SCAN": {"vacuum_step_hafnia_less_silica_eV": -2.956, "slab_gap_eV": 3.491, "highest_filled_state_shares": {"O": 0.91, "Si": 0.03, "Hf": 0.0, "Lu": 0.06, "Be": 0.0}, "lowest_empty_state_shares": {"O": 0.39, "Si": 0.0, "Hf": 0.61, "Lu": 0.0, "Be": 0.0}, "threshold_shift_V": 1.866, "largest_force_left_eV_per_angstrom": 0.06, "dopants": {"Be": {"effective_coordination_number": 3.23, "oxygen_bond_angstrom": 1.594, "share_of_its_oxygens_on_Si": 0.86, "share_of_its_oxygens_on_Hf": 0.14}, "Lu": {"effective_coordination_number": 4.98, "oxygen_bond_angstrom": 2.188, "share_of_its_oxygens_on_Si": 0.54, "share_of_its_oxygens_on_Hf": 0.62}}, "Si_O_Si_bridges": 39, "oxygens_on_one_Si": 18, "O_O_bonds": 0}, "structure_from_the_learned_potentials": {"cell_angstrom": [10.5, 10.5, 29.0], "elements": "O O O Si O O Si Si O O O O O O Si O O Si Si O O O Si O O Si Si Si Si O O O Si Si O O O O O O O O O Si O Si O O O O O O Si Si Si O Si O Si O Si O O Si O Si Si O O O O O O O Hf Hf O O O Hf O O O Hf O Hf Hf O O O O Hf O Hf O O Hf O Hf O Hf O O Hf O Hf O O O O O O Hf O O O O Hf Hf Hf O O O O O Hf O Hf O O O Hf Hf Hf O O Hf O Hf O O O O O O Lu Lu O Be O Lu Be O O O O O O O Lu Lu Lu O", "tags": "0101010001001100011110011111000000101000011100110011001110000000111100112121111221111222211111112111122221221222211122112221111212112112212211211111111111111111111", "positions_angstrom": [[1.491, 1.993, 9.006], [2.067, 4.219, 10.381], [9.067, 2.102, 5.5], [5.344, 8.296, 12.299], [9.126, 8.83, 7.658], [0.301, 3.642, 12.328], [10.117, 4.784, 8.382], [3.852, 3.66, 6.669], [1.049, 8.034, 7.725], [4.721, 8.481, 10.726], [8.272, 7.332, 5.658], [5.706, 0.946, 8.227], [7.432, 2.305, 9.795], [0.284, 10.218, 8.929], [5.2, 6.271, 7.284], [8.322, 10.027, 5.463], [3.523, 3.583, 8.229], [0.756, 0.86, 9.945], [0.685, 4.61, 11.134], [7.199, 3.876, 14.426], [9.253, 2.61, 14.799], [2.605, 4.09, 5.757], [10.39, 8.672, 8.661], [1.736, 0.352, 11.085], [6.365, 9.414, 12.845], [4.16, 2.362, 12.082], [8.33, 1.509, 10.901], [7.823, 2.395, 13.992], [1.323, 4.971, 6.132], [8.034, 4.657, 5.854], [4.728, 7.453, 6.278], [4.507, 6.543, 8.731], [7.152, 0.854, 8.978], [3.943, 8.838, 6.574], [2.445, 7.419, 10.046], [4.949, 4.838, 6.58], [10.039, 4.668, 9.964], [9.481, 3.463, 7.678], [6.614, 1.457, 5.782], [8.233, 0.871, 7.759], [0.058, 4.29, 5.392], [7.682, 0.035, 10.305], [7.831, 3.83, 19.852], [3.858, 7.873, 9.443], [1.112, 4.947, 7.76], [1.286, 8.006, 6.112], [9.919, 1.484, 10.691], [0.774, 10.157, 16.429], [4.82, 10.1, 6.147], [6.773, 6.34, 7.545], [6.876, 1.13, 14.51], [10.412, 7.973, 10.131], [9.26, 3.594, 6.061], [5.319, 1.043, 6.637], [2.69, 3.012, 9.498], [5.887, 6.817, 12.505], [0.733, 9.469, 14.961], [9.29, 6.03, 7.743], [9.034, 8.709, 6.033], [0.013, 8.662, 5.384], [8.076, 6.075, 6.661], [2.578, 8.879, 5.724], [1.52, 6.485, 5.635], [8.101, 0.973, 6.137], [4.029, 8.544, 13.367], [1.2, 7.527, 11.066], [9.114, 7.617, 15.839], [0.814, 6.105, 11.706], [3.565, 8.89, 8.153], [4.25, 2.17, 6.241], [1.712, 8.339, 12.371], [4.866, 0.933, 12.44], [6.742, 5.304, 22.91], [4.627, 6.79, 16.092], [4.03, 5.541, 23.009], [9.048, 8.889, 19.145], [3.536, 4.394, 17.562], [7.55, 8.06, 15.988], [10.18, 7.132, 19.672], [4.147, 1.638, 23.049], [8.054, 0.189, 23.052], [1.558, 5.817, 17.018], [5.141, 1.687, 17.063], [8.704, 5.65, 19.208], [3.755, 0.368, 15.025], [6.812, 7.231, 22.223], [1.248, 3.497, 21.44], [5.109, 7.254, 23.442], [10.328, 3.421, 23.029], [5.526, 9.169, 17.336], [0.415, 9.772, 19.429], [3.13, 5.43, 15.674], [9.199, 6.022, 15.511], [6.279, 7.165, 17.288], [8.095, 1.256, 20.664], [8.017, 1.997, 12.423], [9.405, 9.011, 22.844], [2.316, 6.572, 19.928], [3.769, 5.25, 19.341], [0.185, 2.031, 18.156], [8.772, 2.156, 18.905], [7.871, 7.989, 23.616], [8.157, 6.114, 21.078], [9.02, 5.041, 22.603], [5.537, 1.888, 21.616], [1.414, 0.404, 18.114], [2.561, 2.047, 21.967], [4.74, 5.328, 21.195], [0.158, 1.792, 20.883], [2.176, 4.953, 22.446], [2.825, 10.43, 23.209], [8.329, 8.944, 21.134], [6.232, 3.809, 21.461], [4.845, 6.996, 18.88], [3.152, 9.187, 20.887], [2.089, 3.874, 19.591], [10.104, 6.701, 23.089], [4.02, 8.868, 22.679], [4.396, 8.982, 19.277], [4.303, 1.849, 18.903], [4.478, 3.588, 23.524], [5.338, 10.448, 23.169], [7.865, 3.228, 22.508], [9.801, 4.38, 17.869], [3.088, 6.118, 13.856], [8.439, 4.269, 16.15], [1.81, 3.447, 15.59], [9.232, 1.733, 22.386], [7.307, 5.366, 17.416], [0.052, 0.283, 22.996], [4.449, 4.003, 15.1], [3.681, 2.24, 15.634], [6.674, 0.048, 21.543], [1.372, 3.76, 17.658], [7.61, 7.461, 18.871], [2.723, 7.281, 22.905], [1.534, 0.151, 21.476], [8.33, 0.105, 18.277], [1.14, 6.758, 21.698], [5.645, 8.702, 21.276], [5.013, 3.52, 19.664], [10.347, 4.97, 20.984], [0.682, 8.727, 21.812], [2.685, 0.851, 19.695], [0.93, 0.213, 13.93], [5.469, 5.09, 13.499], [0.77, 2.441, 13.854], [3.677, 2.252, 10.538], [6.084, 0.338, 13.186], [2.858, 9.091, 17.92], [1.253, 7.51, 18.241], [2.634, 7.6, 13.483], [2.684, 1.951, 17.446], [5.111, 3.613, 12.235], [9.868, 8.602, 14.783], [2.92, 2.261, 13.239], [2.001, 8.399, 14.947], [5.42, 0.246, 19.557], [7.828, 2.48, 17.197], [3.943, 8.917, 15.725], [2.783, 10.36, 12.76], [6.86, 0.492, 16.694], [9.791, 7.959, 17.313]]}, "structure_after_r2SCAN": {"cell_angstrom": [10.5, 10.5, 29.0], "elements": "O O O Si O O Si Si O O O O O O Si O O Si Si O O O Si O O Si Si Si Si O O O Si Si O O O O O O O O O Si O Si O O O O O O Si Si Si O Si O Si O Si O O Si O Si Si O O O O O O O Hf Hf O O O Hf O O O Hf O Hf Hf O O O O Hf O Hf O O Hf O Hf O Hf O O Hf O Hf O O O O O O Hf O O O O Hf Hf Hf O O O O O Hf O Hf O O O Hf Hf Hf O O Hf O Hf O O O O O O Lu Lu O Be O Lu Be O O O O O O O Lu Lu Lu O", "tags": "0101010001001100011110011111000000101000011100110011001110000000111100112121111221111222211111112111122221221222211122112221111212112112212211211111111111111111111", "positions_angstrom": [[1.491, 1.993, 9.006], [2.076, 4.148, 10.43], [9.067, 2.102, 5.5], [5.314, 8.095, 12.199], [9.126, 8.83, 7.658], [0.229, 3.604, 12.317], [10.117, 4.784, 8.382], [3.852, 3.66, 6.669], [1.049, 8.034, 7.725], [4.606, 8.452, 10.711], [8.272, 7.332, 5.658], [5.706, 0.946, 8.227], [7.472, 2.28, 9.794], [0.297, 10.209, 8.918], [5.2, 6.271, 7.284], [8.322, 10.027, 5.463], [3.523, 3.583, 8.229], [0.782, 0.843, 9.919], [0.664, 4.55, 11.124], [7.122, 3.628, 14.286], [9.206, 2.346, 14.671], [2.605, 4.09, 5.757], [10.39, 8.672, 8.661], [1.744, 0.337, 11.07], [6.338, 9.19, 12.766], [4.174, 2.172, 11.963], [8.369, 1.422, 10.84], [7.764, 2.162, 13.891], [1.323, 4.971, 6.132], [8.034, 4.657, 5.854], [4.728, 7.453, 6.278], [4.507, 6.543, 8.731], [7.152, 0.854, 8.978], [3.943, 8.838, 6.574], [2.384, 7.316, 9.958], [4.949, 4.838, 6.58], [10.036, 4.62, 9.955], [9.481, 3.463, 7.678], [6.614, 1.457, 5.782], [8.233, 0.871, 7.759], [0.058, 4.29, 5.392], [7.704, -0.022, 10.255], [7.678, 3.528, 19.566], [3.797, 7.837, 9.403], [1.112, 4.947, 7.76], [1.286, 8.006, 6.112], [9.962, 1.441, 10.715], [0.564, 9.738, 16.226], [4.82, 10.1, 6.147], [6.773, 6.34, 7.545], [6.806, 0.898, 14.357], [10.365, 7.948, 10.112], [9.26, 3.594, 6.061], [5.319, 1.043, 6.637], [2.697, 2.99, 9.477], [5.851, 6.609, 12.266], [0.625, 9.118, 14.727], [9.29, 6.03, 7.743], [9.034, 8.709, 6.033], [0.013, 8.662, 5.384], [8.076, 6.075, 6.661], [2.578, 8.879, 5.724], [1.52, 6.485, 5.635], [8.101, 0.973, 6.137], [4.015, 8.261, 13.296], [1.153, 7.438, 10.985], [8.97, 7.31, 15.532], [0.765, 6.048, 11.678], [3.565, 8.89, 8.153], [4.25, 2.17, 6.241], [1.716, 8.233, 12.271], [4.885, 0.739, 12.278], [6.501, 5.012, 22.595], [4.512, 6.467, 15.816], [3.789, 5.249, 22.695], [8.87, 8.594, 18.857], [3.373, 4.025, 17.274], [7.394, 7.704, 15.665], [10.017, 6.859, 19.396], [3.906, 1.346, 22.734], [7.813, -0.102, 22.737], [1.45, 5.519, 16.774], [4.988, 1.436, 16.832], [8.549, 5.361, 18.932], [3.709, 0.079, 14.817], [6.571, 6.94, 21.908], [1.007, 3.205, 21.126], [4.868, 6.962, 23.128], [10.087, 3.13, 22.714], [5.403, 8.864, 17.104], [0.223, 9.525, 19.172], [2.972, 5.13, 15.372], [9.099, 5.719, 15.217], [6.149, 6.855, 17.005], [7.85, 0.962, 20.376], [8.014, 1.802, 12.357], [9.164, 8.72, 22.53], [2.119, 6.286, 19.626], [3.568, 4.973, 19.017], [0.018, 1.738, 17.827], [8.629, 1.853, 18.654], [7.63, 7.698, 23.301], [7.916, 5.822, 20.764], [8.779, 4.749, 22.288], [5.296, 1.596, 21.301], [1.233, 0.116, 17.826], [2.32, 1.756, 21.653], [4.499, 5.036, 20.88], [-0.114, 1.531, 20.542], [1.935, 4.662, 22.132], [2.584, 10.138, 22.894], [8.088, 8.653, 20.82], [5.991, 3.518, 21.146], [4.667, 6.685, 18.58], [2.926, 8.909, 20.579], [1.89, 3.583, 19.301], [9.862, 6.409, 22.774], [3.779, 8.576, 22.364], [4.236, 8.673, 19.003], [4.088, 1.58, 18.621], [4.236, 3.297, 23.209], [5.097, 10.157, 22.854], [7.624, 2.936, 22.193], [9.694, 4.116, 17.628], [3.027, 5.854, 13.578], [8.381, 4.004, 15.941], [1.692, 3.17, 15.301], [8.99, 1.441, 22.071], [7.199, 5.089, 17.164], [-0.189, -0.008, 22.682], [4.353, 3.755, 14.874], [3.573, 1.986, 15.362], [6.433, -0.244, 21.229], [1.224, 3.443, 17.358], [7.43, 7.186, 18.6], [2.482, 6.99, 22.59], [1.293, -0.14, 21.161], [8.166, -0.19, 18.022], [0.899, 6.467, 21.383], [5.404, 8.41, 20.961], [4.831, 3.248, 19.362], [10.109, 4.681, 20.667], [0.441, 8.436, 21.497], [2.472, 0.586, 19.421], [0.911, -0.093, 13.786], [5.428, 4.93, 13.36], [0.685, 2.127, 13.574], [3.69, 2.146, 10.431], [6.068, 0.121, 13.046], [2.706, 8.811, 17.657], [1.088, 7.239, 17.919], [2.602, 7.358, 13.317], [2.509, 1.615, 17.131], [5.144, 3.402, 12.138], [9.752, 8.276, 14.476], [2.928, 2.035, 13.124], [1.887, 8.038, 14.799], [5.212, -0.035, 19.269], [7.687, 2.194, 16.967], [3.822, 8.63, 15.548], [2.844, 10.129, 12.633], [6.689, 0.24, 16.48], [9.6, 7.628, 17.032]]}, "run_times": ["melt and quench of 2 cells with the learned potential PET-MAD, 64 runs (163 atoms): 2,660 to 5,688 s each on 4 vCPUs (AMD EPYC, Intel Xeon).", "r²SCAN relaxation, 128 runs (163 atoms): 134 to 571 s each on 16 vCPUs (AMD EPYC, Intel Xeon).", "HSE06 single point, 4 runs (163 atoms): 427 to 854 s each on 16 vCPUs (AMD EPYC, Intel Xeon)."]}